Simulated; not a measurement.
{"formula": "Lu4Hf3O12", "space_group": "P-1", "property": "band gap", "method": {"name": "HSE06, without phonons or spin–orbit coupling, but for the values that name the coupling", "program": "dft"}, "notes": ["HSE06's band edges were sought on its k-mesh, at points where the ground state's bands lie at or near their edges, and where its own levels pointed to a narrower gap. So a place that symmetry doesn't fix is usually taken from those bands, and is only rough.", "The change that spin–orbit coupling makes to the gap is from HSE06 made self-consistent with it.", "Coordinates of k are in the reciprocal axes of the conventional cell."], "structure": {"cell": {"a": 6.237, "b": 6.259, "c": 6.438, "alpha": 99.86, "beta": 98.75, "gamma": 99.48}, "sites": [["Lu", "2i", 0.3063, 0.1349, 0.6112], ["Lu", "2i", 0.3882, 0.6986, 0.8662], ["Hf", "1a", 0, 0, 0], ["Hf", "2i", 0.1509, 0.6039, 0.3291], ["O", "2i", 0.0284, 0.6771, 0.8864], ["O", "2i", 0.0822, 0.9185, 0.3075], ["O", "2i", 0.1721, 0.4267, 0.5736], ["O", "2i", 0.3157, 0.0699, 0.941], ["O", "2i", 0.4142, 0.5812, 0.1787], ["O", "2i", 0.4149, 0.8116, 0.5681]], "relaxed_in": "r²SCAN", "starting_structure": "a guess, made by putting other elements into another crystal's structure, and relaxing or resizing it with learned potentials"}, "values": {"band_gap_eV": 6.2, "gap_type": "indirect, but nearly direct", "valence_top_at": "near k = (0.04, 0.4, −0.28)", "conduction_bottom_at": "Γ", "least_direct_gap_eV": 6.21, "least_direct_gap_at": "Γ", "band_gap_with_spin_orbit_eV": 6.18, "gap_type_with_spin_orbit": "direct, or nearly so", "least_direct_gap_with_spin_orbit_eV": 6.18}, "ground_state": {"method": "r²SCAN", "program": "dft", "energy_above_hull_meV_per_atom": 0, "band_gap_eV": 5.04, "band_gap_with_spin_orbit_eV": 4.89, "magnetic_order": "none"}, "notes_on_the_results": {"on_the_method": {"known_error": "In our tests on 19 crystals other than halides to which it gave over 6 eV, HSE06 missed the measured gap, mostly an edge of absorption, by 0.65 eV on average, and was usually too narrow."}}, "run_times": {"this_property": ["HSE06 single point with band energies, 2 runs (19 atoms): 25 s (18 k-points, bands at 1 k-point) and 35 s (3×3×3 k-mesh, bands at 6 k-points) on 16 vCPUs (AMD EPYC).", "HSE06+SOC single point with band energies (19 atoms, 18 k-points, bands at 1 k-point): 2.3 min on 32 vCPUs (AMD EPYC).", "Together these used 90 vCPU-minutes."]}}